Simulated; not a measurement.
{"formula": "LiYCu2P2", "space_group": "P-3m1", "property": "Seebeck coefficient against doping and temperature", "of": {"carriers": "electrons"}, "method": {"name": "Boltzmann equation at a constant relaxation time, on r²SCAN's bands with spin–orbit coupling", "program": "The DFT code and BoltzTraP2 26.3.1", "known_error": "In our tests on six undoped semimetals at 300 K, it had the wrong sign in four, and missed the measured coefficients by 9 to 177 μV/K. In later tests with the DFT code on ScAs and WSi₂, whose bands overlap by over 1 eV, it had the right signs, and missed their small coefficients by up to 7 μV/K. Our only test on a doped crystal whose bands overlap by over 0.1 eV in r²SCAN was Cu₃SbSe₄, which is really a semiconductor, and there it missed measured coefficients by up to 340 μV/K."}, "notes": ["BoltzTraP2 interpolated the bands from 765 k-points that symmetry leaves distinct, and misses further points near the edges by about 4 meV.", "Each mass is that of one parabolic band with as many electrons and the same conductivity or Seebeck coefficient. Those are of the electrons alone, and count the undoped crystal's own among them.", "The values without an axis are for grains of all orientations side by side.", "While one sign of carrier conducts, the coefficient depends on how the relaxation time changes with energy, and not on its length. The second set of values has scattering in proportion to the density of states, which in doped crystals missed measurements by more, nearly always falling short, and sometimes had the wrong sign. Among undoped semimetals it had the measured sign in CoSi, NbP, NbAs, TaAs and ScAs, but on r²SCAN's bands not in Fe₂VAl.", "Doping only moves the Fermi level in the static crystal's bands, which is crude at 10²¹ per cm³. Phonon drag and polarons are left out, and whether the crystal can be so doped or so heated isn't calculated."], "caution": "Some of these results are doubtful; see the notes after them.", "structure": {"cell": {"a": 3.964, "c": 6.599}, "sites": [["Li", "1a", 0, 0, 0], ["Y", "1b", 0, 0, 0.5], ["Cu", "2d", "1/3", "2/3", 0.1689], ["P", "2d", "1/3", "2/3", 0.7634]], "relaxed_in": "r²SCAN", "starting_structure": "a calculated one from the Materials Project"}, "values": {"net_doping_per_cm3": [1e+18, 1e+19, 1e+20, 1e+21], "seebeck_coefficient_microvolt_per_K": {"300 K": [-8, -8, -9, -12], "600 K": [-13, -13, -15, -24], "900 K": [-13, -13, -17, -35]}, "seebeck_coefficient_with_scattering_by_density_of_states_microvolt_per_K": {"300 K": [-7, -7, -6, -1], "600 K": [-12, -12, -11, -2], "900 K": [-13, -13, -12, -2]}, "seebeck_coefficient_by_axis_microvolt_per_K": {"a": {"300 K": [0, 0, -2, -11], "600 K": [2, 2, -1, -24], "900 K": [7, 6, 1, -35]}, "c": {"300 K": [-21, -21, -20, -12], "600 K": [-38, -38, -37, -24], "900 K": [-46, -46, -47, -35]}}, "conductivity_over_relaxation_time_1e18_per_ohm_m_s": {"300 K": [68, 68, 70, 97], "600 K": [69, 69, 71, 98], "900 K": [72, 72, 74, 99]}, "conductivity_over_relaxation_time_by_axis_1e18_per_ohm_m_s": {"a": {"300 K": [63, 63, 63, 77], "600 K": [65, 65, 65, 79], "900 K": [68, 68, 68, 81]}, "c": {"300 K": [76, 77, 83, 140], "600 K": [78, 78, 84, 140], "900 K": [81, 81, 86, 130]}}, "undoped_seebeck_coefficient_microvolt_per_K": {"300 K": -8, "600 K": -13, "900 K": -13}, "undoped_seebeck_coefficient_with_scattering_by_density_of_states_microvolt_per_K": {"300 K": -7, "600 K": -12, "900 K": -13}, "undoped_seebeck_coefficient_by_axis_microvolt_per_K": {"a": {"300 K": 0, "600 K": 2, "900 K": 7}, "c": {"300 K": -21, "600 K": -38, "900 K": -46}}, "undoped_conductivity_over_relaxation_time_1e18_per_ohm_m_s": {"300 K": 68, "600 K": 69, "900 K": 72}, "undoped_conductivity_over_relaxation_time_by_axis_1e18_per_ohm_m_s": {"a": {"300 K": 63, "600 K": 65, "900 K": 68}, "c": {"300 K": 76, "600 K": 78, "900 K": 81}}, "undoped_carriers_of_each_sign_per_cm3": {"300 K": 2.8e+20, "600 K": 3e+20, "900 K": 3.4e+20}, "fermi_level_above_the_conduction_band_bottom_eV": {"300 K": [0.27, 0.27, 0.3, 0.53], "600 K": [0.27, 0.27, 0.3, 0.53], "900 K": [0.27, 0.27, 0.3, 0.52]}, "conductivity_mass_in_electron_masses": {"300 K": [0.2, 0.2, 0.21, 0.31], "600 K": [0.21, 0.21, 0.22, 0.32], "900 K": [0.23, 0.23, 0.24, 0.33]}, "seebeck_mass_in_electron_masses": {"300 K": [0.5, 0.5, 0.51, 0.59], "600 K": [0.51, 0.51, 0.52, 0.6], "900 K": [0.54, 0.54, 0.54, 0.62]}, "highest_power_factor_over_relaxation_time_1e10_W_per_m_K2_s": {"300 K": 1.4, "600 K": 5.5, "900 K": 12}, "doping_at_that_power_factor_per_cm3": {"300 K": 1e+21, "600 K": 1e+21, "900 K": 1e+21}, "seebeck_coefficient_at_that_power_factor_microvolt_per_K": {"300 K": -12, "600 K": -24, "900 K": -35}, "overlap_of_these_bands_eV": 0.63}, "ground_state": {"method": "r²SCAN", "program": "dft", "energy_above_hull_meV_per_atom": 0, "magnetic_order": "none"}, "notes_on_the_results": {"notes": ["The undoped crystal's own electrons and holes change the coefficient by 10 μV/K or more up to 10²⁰ per cm³ at 300 K, up to 10²¹ at 600 K and up to 10²¹ at 900 K, and the second set's often at heavier doping and lower temperature too. Those values hang on the overlap, and on giving electrons and holes the same relaxation time. r²SCAN can close a real gap. HSE06 gives these bands no gap.", "The bands have an overlap of 0.63 eV, against an overlap of 0.63 eV without spin–orbit coupling. A narrow gap or an overlap can change much with the method, and these results with it.", "Within 0.3 eV of their bottom, the conduction bands have minima at L (3 valleys). Valleys with a barrier of under 15 meV between them count as one.", "If the real crystal has a gap, even HSE06 may leave it too narrow or closed, since the structure was relaxed without one, which can move the bonds that set it.", "The undoped values hang on the overlap, and the coefficient above all on the assumption that electrons and holes have the same relaxation time.", "The highest power factor is sought among the dopings of 10¹⁷ to 10²¹ per cm³ that give the coefficient the carriers' own sign, and leave the Fermi level within 0.5 eV of the overlap. At 300, 600 and 900 K it is still rising at one of those limits. At 300, 600 and 900 K its coefficient is under 100 μV/K in size, so the carriers' own conduction of heat would leave a poor thermoelectric."]}, "run_times": {"this_property": ["r²SCAN+SOC single point with band energies, 4 runs (6 atoms, 756 k-points): from 9 s (bands at 54 k-points) to 16 s (bands at 231 k-points) on 16 vCPUs (AMD EPYC), summing to 55 s.", "BoltzTraP2, band interpolation and Boltzmann transport (6 atoms, 9 bands, 765 irreducible k-points): 37 s on 4 vCPUs (AMD EPYC).", "BoltzTraP2, band interpolation and search for valleys (6 atoms, 9 bands, 765 irreducible k-points): 37 s on 4 vCPUs (AMD EPYC).", "Together these used 20 vCPU-minutes."]}}